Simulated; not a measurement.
{"formula": "Y8GeAs4S3", "space_group": "R-3m", "property": "optical response and colour of a metal", "method": {"name": "r²SCAN", "program": "dft", "known_error": "In our tests on 21 metals, its reflectance near 633 nm missed the measured one by 4 percentage points in the median, but by 19 to 28 in copper, TiN and AuAl₂, and in an earlier test by 38 in VN."}, "notes": ["The spectrum is that of independent particles, without local fields or spin–orbit coupling. The free electrons' damping isn't calculated, but taken as 0.1 eV. The transitions between bands are smeared by 0.1 eV, and their lifetimes, which would smooth peaks and dips, are left out.", "A reflectance is a flat surface's at normal incidence, and the colour is that of its mirror reflection in daylight. They and ε are means over polarisations. The film is free-standing and has that mean ε, and the sunlight is AM1.5G. The sphere is far smaller than the wavelength, and a value for a range is a mean over photon energy. The dip is the lowest clear local minimum from 390 to 750 nm, and its place is only rough.", "The lowest plasmon is taken as the first energy at which ε₁ rises through zero with an ε₂ under 2, or under 5 if that zero is sharp. The strongest peak of energy loss can lie far higher. Over 8 eV ε₁ often grazes zero, so the plasmon can be many eV wide, and another zero could have counted. Its energy hasn't been tested against measurement."], "values": {"unscreened_plasma_energy_of_free_electrons_eV": 3.68, "polarisation_of_plasmon_and_onset": "none, as they are those of the mean ε", "lowest_plasmon_eV": 16.59, "interband_onset_eV": null, "reflectance_percent": {"450 nm": 31, "550 nm": 27, "633 nm": 28, "650 nm": 28}, "permittivity_at_633_nm": {"ε1": 5.3, "ε2": 6.3}, "dip_in_reflectance": {"wavelength_nm": 570, "reflectance_percent": 27}, "interband_ε2": {"0.5 eV": 7.8, "0.75 eV": 2.5, "1 eV": 2.0, "1.25 eV": 5.0, "1.5 eV": 6.8, "2 eV": 6.0, "3 eV": 8.1, "5 eV": 8.2}, "colour_CIELAB": {"L*": 59, "a*": 3, "b*": -5, "C*": 6}, "sunlight_absorbed_by_an_opaque_piece_percent": 64, "daylight_through_a_10_nm_film_percent": 55, "width_of_hyperbolic_range_eV": 0.0, "absorption_of_a_small_sphere_in_water_um2_per_um3": {"400 to 700 nm": 12, "700 to 1350 nm": 13}, "mean_interband_ε2_from_800_to_2500_nm": 4.1}, "structure": {"cell": {"a": 8.112, "c": 19.833}, "sites": [["Y", "6c", 0, 0, 0.2491], ["Y", "18h", 0.1654, 0.8346, 0.0829], ["Ge", "3a", 0, 0, 0], ["As", "3b", 0, 0, 0.5], ["As", "9d", 0.5, 0, 0.5], ["S", "9e", 0.5, 0, 0]], "relaxed_in": "r²SCAN", "starting_structure": "a calculated one from the Alexandria database"}, "ground_state": {"method": "r²SCAN", "program": "dft", "energy_above_hull_meV_per_atom": 9, "magnetic_order": "none"}, "notes_on_the_results": {"notes": ["The mean ε₁ first rises through zero at 1.05 eV, but with an ε₂ of 3.7 that is too damped to count as a plasmon. With such a loss a zero counts only if its width is under a fifth of its energy, and this one's width is 0.23 eV, which depends on the assumed damping. The lowest zero that is sharp, or has little loss, is the plasmon at 16.59 eV. By axis, the lowest plasmons are: 1.06 eV across c and none under 8 eV (a zero at 1.02 eV is too damped) along c.", "Up to 8 eV, the mean ε₂ of the transitions between bands has a local peak of 8.6 at 4.7 eV. It is already over 1 at 0.3 eV, the lowest energy that is looked at, so no onset is given. A clear window, in which it stays under 1 just above the plasmon, is looked for only where the plasmon lies under 5 eV.", "Between 0.5 and 5 eV, a small sphere of it in water absorbs with its most prominent peak at 0.96 eV, where its cross-section for each volume is 31 μm² per μm³ and ε is −3.8 + 3.1i for the polarisation that absorbs most. By 5 eV that cross-section has risen further, to 41. The sphere's plasmon needs ε₁ near −3.5 and a small ε₂.", "From 6.81 eV to 7.19 eV, ε₁ is negative for one polarisation and positive for another, and that is the widest of several such stretches. But to count as hyperbolic it has to be larger in size than ε₂ in both, and no such range is 0.05 eV wide. Within that stretch it comes nearest at 7.00 eV, where ε is −0.60 + 7.0i across c and 0.41 + 6.1i along c."]}, "run_times": {"this_property": ["r²SCAN single point with independent-particle optics (16 atoms, 196 k-points, 98-point k-mesh for the optics, 237 bands, k·p interpolation between the k-points): 2.8 min on 4 vCPUs (AMD EPYC)."]}}